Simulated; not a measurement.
{"formula": "Fe5NiPt2", "space_group": "Pbam", "property": "plasma frequency and Fermi velocity", "method": {"name": "r²SCAN", "program": "The DFT code and BoltzTraP2 26.3.1", "known_error": "In our tests on 28 metals, its plasma frequencies missed the measured ones by 13% in the median and were mostly too high, most of all in the magnets Fe and FeSn, at 1.7 and 2.6 times the measured."}, "notes": ["The sums over the Fermi surface are at 300 K, without spin–orbit coupling. The plasma frequency is Drude's, unscreened. All electrons are taken to have one mean free path λ, which isn't calculated. Correlations that make electrons heavier are left out.", "These are the figures of the magnetic order that is given, and can change much with that order.", "The remaining notes are on the crystal's structure and ground state.", "r²SCAN puts the magnetic metals Cr, Fe and Co too low in energy beside many of their compounds, so one that has been made can seem unstable, most of all where that element is among its competing phases.", "r²SCAN can give a metal moments that are too large, or that the real one lacks, and can choose the wrong order."], "caution": "Some of these results are doubtful; see the notes after them.", "structure": {"cell": {"a": 5.26, "b": 10.616, "c": 3.685}, "sites": [["Fe", "2a", 0, 0, 0], ["Fe", "4g", 0.018, 0.2576, 0], ["Fe", "4h", 0.2449, 0.8812, 0.5], ["Ni", "2c", 0, 0.5, 0], ["Pt", "4h", 0.2432, 0.6267, 0.5]], "relaxed_in": "r²SCAN", "starting_structure": "a calculated one from the Alexandria database"}, "values": {"plasma_frequency_eV": 5.48, "rms_fermi_velocity_1e5_m_per_s": 4.36, "resistivity_times_mean_free_path_1e-16_ohm_m2": 10.8, "lowest_plasma_frequency_eV": 5.37, "highest_plasma_frequency_eV": 5.64, "resistivity_times_mean_free_path_along_best_axis_1e-16_ohm_m2": 9.15, "resistivity_times_mean_free_path_along_worst_axis_1e-16_ohm_m2": 12.5, "spin_polarisation_of_current_percent": 71}, "ground_state": {"method": "r²SCAN", "program": "dft", "energy_above_hull_meV_per_atom": 25, "magnetic_order": "ferromagnetic"}, "notes_on_the_results": {"notes": ["The plasma frequency is 5.64 eV along c, 5.43 along b and 5.37 along a, with a root mean square of 5.48.", "The resistivity times λ is 9.15 × 10⁻¹⁶ Ω m² along c, 11.2 along b and 12.5 along a, with a harmonic mean of 10.8.", "The mean plasma frequency is 5.07 eV for the majority spin and 2.07 eV for the minority spin, which add in squares. In these sums the two spins have 0.15 and 0.63 states per eV and atom, with root-mean-square velocities of 9.25 and 1.83 × 10⁵ m/s. With one relaxation time, the current's spin polarisation is 71%, in favour of the majority spin.", "A check of the slopes at some points suggests that the interpolation makes the plasma frequency about 3% too low."]}, "run_times": {"this_property": ["r²SCAN single point with band energies, 68 runs (16 atoms, 420 k-points, spin-polarised): from 26 s (bands at 80 k-points) to 3.0 min (bands at 240 k-points) on 16 vCPUs, summing to 73 min.", "BoltzTraP2, band interpolation and Boltzmann transport, 5 runs (16 atoms): from 34 s (24 bands, 183 irreducible k-points) to 2.0 min (24 bands, 3,133 irreducible k-points) on 4 vCPUs (AMD EPYC), summing to 4.4 min.", "BoltzTraP2, band interpolation and Boltzmann transport (16 atoms, 24 bands, 8,638 irreducible k-points): 8.3 min on 32 vCPUs (AMD EPYC).", "Together these used 24 vCPU-hours."]}}